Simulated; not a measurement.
{"step": "Mo(Cp)* → Mo(cyclo[CCHCHCHCH])* + H*", "abbreviations": {"Cp": "cyclopentadienyl, C5H5"}, "face": "β-Mo₂N(001)", "about": "Part of a network of reactions for the thermal atomic layer deposition of Mo2N on itself. The slab was cut from the crystal at rev-vdW-DF2's lattice (a = 4.244, c = 7.987 Å), and is 10.3 Å thick, with its lowest 67% of atoms held and Mo and N outermost. In rev-vdW-DF2 it had the lowest surface energy of 12 endings with the film's own formula, of 8 low-index faces that aren't polar, each in its smallest cell. In rev-vdW-DF2's tests of this slab with Cl, CO and an adatom, a finer k-mesh than the energies' moved an energy of adsorption by up to 0.03 eV (1.3%), a wider cell (where the site was the same) by 0.01 eV (0.4%), and more held layers by 0.01 eV (0.6%), where the percentages are of those energies' mean size. In rev-vdW-DF2 3.5% of the bulk crystal's phonon modes are imaginary, down to 125i cm⁻¹, so it may distort, though this slab didn't. By that functional's static energies this ending would take up more N wherever the film is stable, so a lone fragment here binds to a face that would probably be partly covered. Vibrations are taken on a rigid slab, so by the reduced mass the stretch of a bond to one of its N, other than H's, can be a quarter or more too low. The film is taken to be this form of the crystal, though it may grow in another, or be amorphous.", "method": "Plane-wave PAW DFT in our DFT code. rev-vdW-DF2 made the structures and vibrations, from starts that learned potentials proposed, and r²SCAN+rVV10, optB88-vdW and RPBE are single points on those structures. optB88-vdW is close kin to rev-vdW-DF2, so their agreement shows little, and RPBE has no dispersion, so it binds large fragments too weakly. A star marks what is adsorbed. Each fragment is alone in its cell on a clean face, where a film that grows is crowded and rough. Energies are electronic, with no zero-point energy unless they say so. The slab is Mo72N36, with its lowest 72 atoms held, in a cell of 1.08 nm² by 27.5 Å, with a dipole correction. Its k-mesh is 2×2 shifted for structures and 3×3 shifted for energies, which are extrapolated from a Gaussian smearing of 0.2 eV. Each energy had a search for lower electronic states. rev-vdW-DF2's also tested for a magnet, and the other methods have spin only where it found one. Wavenumbers are with the slab held still, so by the reduced mass the stretch of a bond to one of its atoms is too low, by up to about half where that atom is much the lighter. Reactants and products are each at their lowest found, and apart, from runs that aren't among those timed here. Atoms count as bonded within 1.22 times the sum of their covalent radii plus 0.1 Å, and hollows of different stacking aren't told apart.", "search": "The learned potential PET-MAD began 18 scans and 40 guesses with the bonds half made, and refined the lowest, which it also tried at 24 other places. Another learned potential climbed from 32 copies of the lowest tops. DFT tried 2 of the lowest paths, and a lower one may exist. Moves between sites and conformers are taken to be faster than the step. One calculator jumped between all these structures, which is the likely cause of any warning on its trajectory's energy.", "known_errors": ["Against 15 barriers of small molecules on Ru, Rh, Ir and NiAl, derived from measurements (three are those of functionals that match molecular beams, one of them RPBE), the mean absolute error was 0.41 eV (46% of the mean size) in rev-vdW-DF2, 0.50 (55%) in r²SCAN+rVV10, 0.35 (39%) in optB88-vdW and 0.16 (18%) in RPBE. On average rev-vdW-DF2 put the 7 from the gas 0.56 eV (77%) too low, the 5 splittings on the surface 0.29 eV (31%) too low and the 3 recombinations 0.28 eV (22%) too high. In rev-vdW-DF2, 29 differences between them of over 0.2 eV (0.87 on average) were 58% off, and 86% had the right sign. So rev-vdW-DF2 missed our pass mark (0.2 eV and 25%, with differences under 50% off and 85% right in sign). RPBE met it. Trends between faces are barely tested. No measured case had a halogen, a precursor or a large ligand, or was on Mo or a silicide.", "In all 26 whole reactions that were checked against tabulated enthalpies (of metal halides, carbonyls and RuO₄), all four methods put the way from the gaseous precursor to the film too far uphill, by a mean 1.6 to 1.9 eV a molecule (47% to 57% of the mean size). Their spread doesn't show this error, and how it's shared among the steps is unknown.", "A random 162 steps were searched again on PET-MAD alone, about three times as hard and from another seed. In rev-vdW-DF2 its top was over 0.1 eV lower (about 14% of a typical barrier) in 24, and that much higher in 11. Only 10 of the lower ones were converged saddles that lead to the products, and those were at most 0.5 eV lower.", "As a test of the program alone, VASP made r²SCAN+rVV10 single points on the same structures for 1099 steps of smaller fragments without spin. Its barriers differed from our DFT code's by a mean 0.004 eV (0.6% of their mean size), and by at most 0.03."], "outcome": "The top is a saddle that was converged on DFT's forces, with a negative curvature along its mode. DFT relaxations from its two sides gave the structures before and after it. Those could stop at 0.05 eV/Å, so either may be a shelf and no true minimum.", "top_above_the_reactants_eV": {"rev-vdW-DF2": 0.64, "r²SCAN+rVV10": 0.78, "optB88-vdW": 0.81, "RPBE": 1.1, "range": "0.46 eV, 55% of their mean size (0.17 eV without RPBE)"}, "reaction_energy_eV": {"rev-vdW-DF2": -0.02, "r²SCAN+rVV10": 0.07, "optB88-vdW": 0.16, "RPBE": 0.46, "range": "0.48 eV, 270% of their mean size (0.18 eV without RPBE)", "signs": "too near zero to tell"}, "rates": {"about": "By transition-state theory, at kT/h over the highest in free energy of the top and the two sides, with no tunnelling, diffusion or count of equivalent paths. Where two fragments meet, a constant is per site, and is to be multiplied by both coverages. The adsorbate's atoms vibrate harmonically on a rigid slab, with imaginary modes and those under 50 cm⁻¹ raised to that, which understates the entropy of what is loosely bound.", "°C": [200, 300, 400], "forward": {"rev-vdW-DF2_zero_point_change_to_the_top_eV": -0.18, "rev-vdW-DF2_prefactor_over_the_top_at_300_°C_per_s": "1.1e+12", "log10_rate_constant_per_s": {"rev-vdW-DF2": [7.1, 8.0, 8.7], "r²SCAN+rVV10": [5.7, 6.8, 7.6], "optB88-vdW": [5.3, 6.5, 7.4], "RPBE": [2.2, 3.9, 5.2], "range": [4.9, 4.1, 3.5], "range_without_RPBE": [1.8, 1.5, 1.3]}}, "backward": {"rev-vdW-DF2_zero_point_change_to_the_top_eV": 0.01, "rev-vdW-DF2_prefactor_over_the_top_at_300_°C_per_s": "8.6e+12", "log10_rate_constant_per_s": {"rev-vdW-DF2": [5.8, 7.0, 7.9], "r²SCAN+rVV10": [5.3, 6.7, 7.6], "optB88-vdW": [5.9, 7.1, 8.0], "RPBE": [6.0, 7.2, 8.1], "range": [0.7, 0.5, 0.5], "range_without_RPBE": [0.6, 0.4, 0.4]}}}, "in_rev-vdW-DF2": {"apart": {"Mo(Cp)*": "Mo to 4 Mo and 1 N", "Mo(cyclo[CCHCHCHCH])*": "Mo to 5 Mo; C to 1 Mo", "H*": "H to 4 Mo"}, "along_the_path": {"before": {"eV_against_the_top_on_the_structures_mesh": -0.54, "parting_C10–H11_Å": 1.11, "bonded": "Mo to 5 Mo; C to 1 Mo"}, "top": {"eV_against_the_top_on_the_structures_mesh": 0.0, "parting_C10–H11_Å": 1.6, "bonded": "Mo to 5 Mo; C to 1 Mo; H to 1 Mo"}, "after": {"eV_against_the_top_on_the_structures_mesh": -0.66, "parting_C10–H11_Å": 3.02, "bonded": "Mo to 5 Mo; C to 1 Mo; H to 4 Mo"}}, "at_the_top": {"bonds_to_the_slab_Å": {"Mo1–Mo(s)": [2.55, 2.63, 2.64, 2.83, 3.43], "C10–Mo(s)": [2.17], "H11–Mo(s)": [1.82]}, "own_bonds_Å": {"Mo1–C2": 2.32, "Mo1–C4": 2.4, "C2–C4": 1.43, "Mo1–C6": 2.4, "C4–C6": 1.42, "Mo1–C8": 2.3, "C6–C8": 1.43, "Mo1–C10": 2.2, "C2–C10": 1.45, "C8–C10": 1.45}, "bader_charge_e": -0.31, "bader_charges_e": {"Mo1": 0.5, "C2": -0.14, "C4": -0.13, "C6": -0.13, "C8": -0.15, "C10": -0.35}, "work_function_eV": {"clean": 4.15, "with_it": 3.9}, "d_band_centre_of_the_bonded_atoms_when_clean_eV": -0.33, "largest_move_of_a_slab_atom_Å": 0.17, "wavenumbers_cm-1": "1024i 85 103 127 149 181 234 296 350 406 565 571 636 767 772 799 818 822 863 983 1015 1044 1093 1160 1267 1309 1373 1394 1499 3124 3132 3142 3148", "structure_Å": "Mo1 0.00 0.00 1.37; C2 -0.36 -1.90 2.65; H3 0.14 -2.84 2.46; C4 0.03 -0.91 3.59; H5 0.92 -0.94 4.21; C6 -0.92 0.14 3.57; H7 -0.88 1.05 4.18; C8 -1.93 -0.18 2.61; H9 -2.82 0.40 2.40; C10 -1.56 -1.43 1.97; H11 -2.70 -2.25 1.22; Mo(s) -0.09 -0.09 -2.06; Mo(s) -1.70 -1.65 -0.19; Mo(s) 1.39 1.38 -0.26; Mo(s) -1.59 1.36 -0.24; Mo(s) 1.31 -1.64 -0.23"}}, "run_times": ["a search for a fragment's poses with the learned potential PET-MAD (119 atoms): 1,283 s on 16 vCPUs (Intel Xeon).", "a search for a step's saddles with the learned potential PET-MAD (119 atoms): 462 s on 16 vCPUs (Intel Xeon).", "rev-vdW-DF2 search for a saddle and its ends in our DFT code, with the learned potential PET-MAD choosing the steps (119 atoms): 1,562 s on 16 vCPUs (AMD EPYC).", "rev-vdW-DF2 relaxation of a slab in our DFT code (108 atoms): 56 s on 16 vCPUs (AMD EPYC).", "rev-vdW-DF2 single point on a slab in our DFT code, with a search for lower electronic states, 3 runs (108 to 119 atoms): 31 to 1,487 s each on 16 vCPUs (AMD EPYC, Intel Xeon).", "r²SCAN+rVV10 single point on a slab in our DFT code, with a search for lower electronic states, 2 runs (108 to 119 atoms): 227 to 914 s each on 16 vCPUs (AMD EPYC, Intel Xeon).", "optB88-vdW single point on a slab in our DFT code, with a search for lower electronic states, 2 runs (108 to 119 atoms): 95 to 165 s each on 16 vCPUs (Intel Xeon).", "RPBE single point on a slab in our DFT code, with a search for lower electronic states, 2 runs (108 to 119 atoms): 122 to 150 s each on 16 vCPUs (Intel Xeon).", "searches for saddles and their ends with a learned potential, and not DFT (119 atoms): 21 s on one shared H100.", "rev-vdW-DF2 force constants of an adsorbate by finite differences in our DFT code, 2 runs (119 atoms): 817 to 1,194 s each on 16 vCPUs (AMD EPYC, Intel Xeon)."]}